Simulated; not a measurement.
{"formula": "YSc3O6", "space_group": "P2_1/m", "property": "point defect", "of": {"defect": "Cl on O's site", "site": ["O", "2e", 0.1179, 0.25, 0.9559]}, "method": {"name": "HSE06 supercell at one k-point, with the atoms held where r²SCAN left them after a search in PBEsol, and corrected for its size", "program": "VASP 6.6.1, with our DFT code for the band gap and the permittivities, and pydefect 0.10.1 for the correction", "known_error": "Twenty donors' levels were 0.13 eV from measured ones on average, but the eight deeper than 0.1 eV were 0.3 off and the worst 1.2."}, "notes": ["Charges from +1 to −1 were calculated, in a supercell of 80 atoms whose images lie 10.2 Å apart. There, at one mean-value k-point, away from Γ, VASP relaxed ten defect structures with PBEsol, and then, with r²SCAN, the best at each charge that the defect held. A relaxation stops, often at its first step in the second functional, once it is predicted to gain under 4 meV more in the first or 8 meV in the second, and that gain is counted. One that runs out of steps may have up to 50 meV left. The size correction (after Kumagai and Oba) uses a static permittivity of 18 to 22 by axis. Of three sites it is on the one that is lowest at a charge of +1, by 0.17 and 0.24 eV in PBEsol. Its other charges were started only there, and on another site its levels may differ. Of the six sites that O has, only three were calculated.", "Only the nearest neighbours are listed, so longer bonds may be left out.", "The remaining notes are on the crystal's structure and ground state.", "The gap in r²SCAN is typically 20 to 30% too narrow, by our tests."], "caution": "Some of these results are doubtful; see the notes after them.", "structure": {"cell": {"a": 8.65, "b": 3.183, "c": 8.791, "beta": 108.04}, "sites": [["Y", "2e", 0.0567, 0.25, 0.1948], ["Sc", "2e", 0.1676, 0.25, 0.5907], ["Sc", "2e", 0.4519, 0.25, 0.3308], ["Sc", "2e", 0.677, 0.25, 0.0091], ["O", "2e", 0.1179, 0.25, 0.9559], ["O", "2e", 0.3975, 0.25, 0.5584], ["O", "2e", 0.465, 0.25, 0.102], ["O", "2e", 0.7219, 0.25, 0.7703], ["O", "2e", 0.7949, 0.25, 0.2573], ["O", "2e", 0.9243, 0.25, 0.5924]], "relaxed_in": "r²SCAN", "starting_structure": "a calculated one from the Alexandria database"}, "values": {"host_band_gap_eV": 4.27, "stable_charges": [1, 0], "transition_levels": [{"charges": "+1/0", "above_valence_band_eV": 4.23, "below_conduction_band_eV": 0.04, "kind": "shallow donor"}]}, "ground_state": {"method": "r²SCAN", "program": "our DFT code", "energy_above_hull_meV_per_atom": 42, "magnetic_order": "none"}, "notes_on_the_results": {"notes": ["VASP then ran HSE06 on two of the defect's structures and on the perfect cell, with the atoms held. Those are the states that were stable in r²SCAN or might become so, and the hybrid hasn't tested any other charge. The valence-band top is the perfect cell's highest level, moved by r²SCAN's step from its k-point to the true top, and the gap of 4.3 eV is HSE06's by our DFT code.", "As the Fermi level rises through the gap, the defect's charge goes from +1 to 0. (+1/0) is shallow: no deeper state of its electron was found, and a hydrogen-like model with a calculated band mass of 1 free-electron masses binds it by roughly 0.036 eV. No negative state was found to be stable in the gap.", "Counting from the valence-band top, the study from r²SCAN's energies, in the same gap, has (+1/0) shallow, about 0.036 eV from the conduction-band bottom by a hydrogen-like model.", "At a charge of +1, it has 2 Sc at 2.49 Å, 3 Y at 2.57 Å and 7 O at 2.78 to 2.89 Å, where O had 3 Y at 2.31 Å, 2 Sc at 2.33 Å and 7 O at 2.74 to 2.88 Å.", "In HSE06 some of the charge is in a band at a charge of 0, so that state is left out.", "At a charge of −1 the extra electrons spread widely from each of the search's usual starting structures that settled in PBEsol, whose conduction band lies too low. So four distorted starting structures were relaxed again at a k-point where that band lies 0.21 eV higher. None gave a settled structure with those electrons localised in the gap. A DX centre isn't ruled out.", "These further numbers aren't settled. A state at a charge of 0 isn't counted, since some of the charge is in a band. If it is counted, then by HSE06's own states, at +1 and 0, (+1/0) lies 0.11 eV inside the conduction band. The energy of so spread an electron depends on the cell. At its one k-point, the perfect crystal's lowest empty level lies 0.39 eV above the conduction-band bottom, and the electron gains up to 0.14 eV by exchange with itself.", "A shallow level's depth isn't the hybrid's own, since the model takes its mass and permittivity from the study in r²SCAN. HSE06 often makes so wide a gap too narrow, by a few tenths of an eV or, in the widest, by over 2 eV, so levels may lie further from one edge or both than is given, and one just inside the true gap may be missed."]}, "run_times": {"this_property": ["Our DFT code, r²SCAN single point (20 atoms, 48 k-points): 11 s on 4 vCPUs (Intel Xeon 6975P-C).", "Our DFT code, HSE06 single point (20 atoms, 30 k-points): 38 s on 16 vCPUs (Intel Xeon).", "Our DFT code, r²SCAN single point with band energies (20 atoms, 84 k-points, bands at 4 k-points): 5 s on 16 vCPUs (AMD EPYC).", "Our DFT code, r²SCAN DFPT Γ-point phonons, permittivity and Born charges with their ground state (20 atoms, 48 k-points, further k-points of its own for the field's response): 5 s on one H100 GPU.", "pydefect, finite-size charge corrections, 10 runs: 2 to 4 s each on 4 vCPUs (AMD EPYC), summing to 25 s.", "Its runs, timed or not, include those on the perfect crystal, and the semilocal search for the defect's structures."]}}